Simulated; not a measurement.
{"formula": "Ni2Pd3Pt3", "space_group": "Immm", "property": "relaxed structure and formation energy", "method": {"name": "r²SCAN", "program": "dft", "known_error": "On magnetic metals in our tests, it missed measured formation enthalpies by 0.08 eV per atom and volumes by 2% on average. Its competing phases and elements may have used any of our builds. Put on one zero, their energies agreed within 0.13 meV per atom in nine of ten, but about one magnetic run in fifty ended in another state."}, "notes": ["A learned potential took the relaxation's first steps, and DFT finished it. No distortion of lower symmetry was looked for, except any that an order of spins or orbitals brings, so the crystal may be unstable against one.", "The values with spin–orbit coupling rest on a further run, with no atom moved and the spins started along c. All the others leave it out.", "The hull is built from a list of measured and predicted phases of these elements, in the same method. Most of those were relaxed by a learned potential and then loosely by DFT, which in a few left the potential's cell as it was.", "In our tests the cohesive energies of 22 transition metals missed by 0.4 eV per atom on average, and a compound carries its elements' errors in proportion.", "The states at the Fermi level are averaged over about 0.1 eV.", "A label such as Pd1 counts that element's sites, in the structure's order.", "The formation energy is relative to ferromagnetic fcc Ni, fcc Pd (ferromagnetic in r²SCAN, unlike the real metal; the moments lower that metal by about 10 meV per Pd atom) and fcc Pt.", "Our list of phases has no other structure of this formula, so none was compared.", "r²SCAN can give a metal moments that are too large, or that the real one lacks, and can choose the wrong order."], "values": {"formation_energy_eV_per_atom": -0.074, "energy_above_hull_meV_per_atom": 22, "cohesive_energy_eV_per_atom": 4.9, "band_gap_eV": 0.0, "states_at_fermi_level_per_eV_per_atom": 0.77, "unenhanced_sommerfeld_coefficient_mJ_per_K2_per_mol_of_atoms": 1.82, "density_g_per_cm3": 15.08, "volume_Å3_per_atom": 14.07, "magnetic_order": "ferromagnetic", "kind_of_order_is_decided_in_this_method": true, "net_moment_μB_per_formula_unit": 3.93, "formation_energy_with_spin_orbit_eV_per_atom": -0.07, "band_gap_with_spin_orbit_eV": 0.0, "states_at_fermi_level_with_spin_orbit_per_eV_per_atom": 0.85, "dimensions_of_bonding": 3, "is_polar": false, "nearest_neighbours_Å": {"Ni–Pt": 2.57, "Ni–Pd": 2.59, "Pd–Pt": 2.74}, "neighbours": {"Ni": "4 Pt (2 at 2.57 and 2 at 2.58 Å), 4 Pd at 2.59 Å and 4 Ni at 2.74 Å [cuboctahedron]", "Pd1": "8 Pt (4 at 2.74 and 4 at 2.82 Å) and 4 Pd at 2.80 Å [cuboctahedron]", "Pd2": "4 Ni at 2.59 Å, 6 Pt (4 at 2.74 and 2 at 2.80 Å) and 2 Pd at 2.80 Å [cuboctahedron]", "Pt1": "8 Pd (4 at 2.74 and 4 at 2.80 Å) and 4 Pt at 2.81 Å [cuboctahedron]", "Pt2": "4 Ni (2 at 2.57 and 2 at 2.58 Å), 6 Pd (4 at 2.74 and 2 at 2.82 Å) and 2 Pt at 2.81 Å [cuboctahedron]"}, "lowest_mixture_of_other_formulas": [{"formula": "NiPdPt2", "space_group": "P4/mmm", "share_of_atoms": 0.5, "formation_energy_eV_per_atom": -0.12, "structure_is_from": "Alexandria"}, {"formula": "NiPd2Pt", "space_group": "P4mm", "share_of_atoms": 0.5, "formation_energy_eV_per_atom": -0.073, "structure_is_by_analogy": true}], "energy_above_that_mixture_meV_per_atom": 22}, "structure": {"cell": {"a": 3.876, "b": 3.887, "c": 14.938}, "sites": [["Ni", "4i", 0, 0, 0.2501], ["Pd", "2a", 0, 0, 0], ["Pd", "4j", 0.5, 0, 0.1353], ["Pt", "2c", 0.5, 0.5, 0], ["Pt", "4j", 0.5, 0, 0.3636]], "relaxed_in": "r²SCAN", "before_relaxation": {"source": "a calculated one from the Alexandria database", "space_group": "Immm", "cell": {"a": 3.9, "b": 3.919, "c": 15.16}, "sites": [["Ni", "4i", 0, 0, 0.2501], ["Pd", "2a", 0, 0, 0], ["Pd", "4j", 0.5, 0, 0.1346], ["Pt", "2c", 0.5, 0.5, 0], ["Pt", "4j", 0.5, 0, 0.3647]]}}, "run_times": {"relaxation_and_ground_state": ["The learned potential PET-OMat, first guess at the structure, which DFT may not use (8 atoms): 9 s on 4 vCPUs (AMD EPYC).", "r²SCAN single point, 12 runs (8 atoms): from 12 s (72 k-points, spin-polarised) to 46 s (392 k-points, spin-polarised, light settings) on 4 vCPUs, summing to 5.1 min.", "r²SCAN single point, 18 runs (spin-polarised): from 9 s (16 atoms, 196 k-points, light settings) to 73 s (16 atoms, 200 k-points, light settings) on 16 vCPUs (AMD EPYC), summing to 10 min.", "r²SCAN relaxation, 3 runs (spin-polarised, 5 steps): from 14 s (8 atoms, 384 k-points) to 73 s (16 atoms, 400 k-points) on 16 vCPUs (AMD EPYC), summing to 1.9 min.", "r²SCAN single point with band energies (8 atoms, 800 k-points, bands at 296 k-points, spin-polarised): 29 s on 16 vCPUs (AMD EPYC).", "r²SCAN single point with density of states (8 atoms, 243 k-points, 1,944-point k-mesh for the density of states, spin-polarised): 18 s on 16 vCPUs (AMD EPYC).", "r²SCAN+SOC single point with density of states (8 atoms, 243 k-points, 1,944-point k-mesh for the density of states): 45 s on 16 vCPUs (AMD EPYC).", "Together these used 4.0 vCPU-hours."]}}